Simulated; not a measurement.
{"material": "Mg(0001) on Ti-ended Ti₃SiC₂(0001) (312 MAX structure)", "family": "metal films on conducting carbides and nitrides", "design": {"metal": "Mg(0001)", "substrate": "Ti3SiC2(0001):Ti"}, "interface": "Mg(0001) on Ti-ended Ti₃SiC₂(0001) (312 MAX structure)", "metal_structure": "hcp", "model": "A clean film on a clean face, at 0 K. It is strained to a common cell with at least six of its atoms to a layer, and never to a smaller one or a multiple of that, even where the two lattices match, so it usually meets the face at many different sites. The work of adhesion is the work to part them, or twice the metal's surface energy if that is less. The contact angle follows from it by the Young–Dupré equation.", "method": "r²SCAN+rVV10 with PAW at 450 eV, in the DFT code. The learned potential PET-MAD searched for the face's reconstruction and the film's placing, and DFT relaxed the lowest that it found, with the ceramic's lower half held and the film's outer layers rigid. There is no dipole correction. Each material's crystal and surface energy, and an insulator's band edges, were calculated once beforehand, and aren't among this design's timed runs.", "check_against_measurements": {"summary": "The work of adhesion was compared with published wetting, mostly read at second hand (Samsonov 1980, Xiao 1996, Nicholas 1998, Frage 2002, and others). Nearly all is of liquid drops, whose works were divided by 0.78, the median ratio of the liquids' measured tensions to the calculated surface energies. Only six pairs on these crystals were scored, too few for a verdict. Changes between Ag, Cu, Co and Ni on TiN were 0.89 J/m² off, against 1.68 for predicting none. The one change of substrate was 2.7 J/m² off, against a single doubtful angle for Co on ZrN, so the least change is supported only for a change of metal. On TiN and TiC, Ag, Cu, Co and Sn came out 0.5 to 1.2 J/m² too high. Pairs that reacted in the laboratory or were disputed were left out, though some are allowed here, such as Co on TiC. The angle was not scored, and the height is unchecked. Those six are all on the rock salt structure. Two that were found later, Cu on Mo₂C and Ag on Ti₂SnC, were missed by 0.1 and 0.2 J/m². The second was calculated to wet fully, so its value is just twice silver's surface energy. The other structures are unchecked, as are films of Sb, Bi and compounds.", "properties": {"work of adhesion": {"bar": "missed, with an error in a change of 1.30 J/m² where at most 0.45 was allowed, on 4 independent changes where 8 were needed", "least_change_taken_as_resolved": "1.5 J/m²"}}}, "warnings": ["This face's ending names its highest atoms, or an ionic crystal's highest cation, which needn't make up its whole outer plane."], "caution": "Some of these results are doubtful; see the notes after them.", "work_of_adhesion_J_per_m2": 1.33, "work_to_part_J_per_m2": 2.61, "work_to_part_before_sides_relax_J_per_m2": 2.67, "work_to_part_by_PET_MAD_J_per_m2": 2.56, "given_back_as_sides_relax_J_per_m2": {"film": 0.04, "ceramic": 0.01}, "contact_angle_degrees": 0, "metal_surface_energy_J_per_m2": 0.66, "ceramic_surface_energy_mean_of_both_faces_J_per_m2": 3.21, "first_layer_above_highest_ceramic_atom_angstrom": 2.65, "first_layer_to_nearest_ceramic_atom": {"Mg–Ti": {"least_angstrom": 2.86, "mean_angstrom": 2.94, "film_atoms": 7, "film_atoms_near_the_least": 7, "near_means_within_angstrom": 0.35}, "Mg–C": {"least_angstrom": 3.65, "mean_angstrom": 3.84, "film_atoms": 7, "film_atoms_near_the_least": 7, "near_means_within_angstrom": 0.35}, "Mg–Si": {"least_angstrom": 9.4, "mean_angstrom": 9.49, "film_atoms": 7, "film_atoms_near_the_least": 7, "near_means_within_angstrom": 0.35}}, "in_the_top_angstrom_of_a_cell_of_the_bare_face": "1 Ti", "area_angstrom2": 56.8, "film_principal_strains": [-0.0384, -0.0384], "angle_as_laid_between_film_shortest_in_plane_bond_and_face_shortest_repeat_degrees": 21.8, "k_mesh": [4, 4, 1], "crystals": ["Ti₃SiC₂ is indexed in P63/mmc, with a = 3.062 Å, c = 17.650 Å, as DFT relaxed it. It started from the Crystallography Open Database's entry 9009647, which PET-MAD relaxed first."], "structure_relaxed_by_PET_MAD": {"cell_angstrom": [[6.123, 5.303, 0.0], [-7.654, 2.651, 0.0], [0.0, 0.0, 37.244]], "elements": ["Ti", "Ti", "Ti", "Ti", "Ti", "Ti", "Ti", "C", "C", "C", "C", "C", "C", "C", "Ti", "Ti", "Ti", "Ti", "Ti", "Ti", "Ti", "C", "C", "C", "C", "C", "C", "C", "Ti", "Ti", "Ti", "Ti", "Ti", "Ti", "Ti", "Si", "Si", "Si", "Si", "Si", "Si", "Si", "Ti", "Ti", "Ti", "Ti", "Ti", "Ti", "Ti", "C", "C", "C", "C", "C", "C", "C", "Ti", "Ti", "Ti", "Ti", "Ti", "Ti", "Ti", "C", "C", "C", "C", "C", "C", "C", "Ti", "Ti", "Ti", "Ti", "Ti", "Ti", "Ti", "Si", "Si", "Si", "Si", "Si", "Si", "Si", "Mg", "Mg", "Mg", "Mg", "Mg", "Mg", "Mg", "Mg", "Mg", "Mg", "Mg", "Mg", "Mg", "Mg", "Mg", "Mg", "Mg", "Mg", "Mg", "Mg", "Mg", "Mg", "Mg", "Mg", "Mg", "Mg", "Mg", "Mg"], "positions_angstrom": [[-6.181, 3.516, 21.244], [-3.081, 3.513, 21.258], [0.006, 3.585, 21.245], [-1.541, 6.183, 21.251], [1.543, 6.182, 21.259], [-1.548, 0.905, 21.257], [3.095, 3.498, 21.247], [-4.613, 4.397, 20.202], [-1.541, 4.415, 20.198], [1.549, 4.413, 20.2], [-0.005, 7.064, 20.197], [-3.069, 1.764, 20.176], [-0.015, 1.787, 20.2], [4.587, 4.42, 20.198], [-3.066, 5.295, 18.89], [-0.002, 5.304, 18.89], [3.06, 5.296, 18.891], [-4.603, 2.648, 18.891], [-1.534, 2.655, 18.891], [1.526, 2.649, 18.89], [-1.541, 7.953, 18.89], [-6.131, 3.532, 17.591], [-3.068, 3.532, 17.591], [-0.004, 3.534, 17.591], [-1.536, 6.183, 17.594], [1.525, 6.182, 17.591], [-1.535, 0.881, 17.59], [3.057, 3.53, 17.591], [-4.598, 4.417, 16.489], [-1.536, 4.418, 16.489], [1.526, 4.417, 16.489], [-0.006, 7.069, 16.489], [-3.067, 1.766, 16.49], [-0.006, 1.767, 16.489], [4.588, 4.417, 16.489], [-3.065, 5.302, 14.455], [-0.004, 5.301, 14.455], [3.06, 5.302, 14.455], [-4.597, 2.649, 14.455], [-1.535, 2.652, 14.455], [1.528, 2.65, 14.455], [-0.003, -0.002, 14.455], [-4.592, 4.419, 12.421], [-1.531, 4.419, 12.421], [1.531, 4.419, 12.421], [0.0, 7.07, 12.421], [-3.062, 1.768, 12.421], [0.0, 1.768, 12.421], [4.592, 4.419, 12.421], [-6.123, 3.535, 11.312], [-3.062, 3.535, 11.312], [-0.0, 3.535, 11.312], [-1.531, 6.186, 11.312], [1.531, 6.186, 11.312], [-1.531, 0.884, 11.312], [3.061, 3.535, 11.312], [-3.061, 5.303, 10.032], [0.0, 5.303, 10.032], [3.062, 5.303, 10.032], [-4.592, 2.651, 10.032], [-1.531, 2.651, 10.032], [1.531, 2.651, 10.032], [-7.654, 2.651, 10.032], [-4.592, 4.419, 8.748], [-1.531, 4.419, 8.748], [1.531, 4.419, 8.748], [-0.0, 7.07, 8.748], [-3.062, 1.767, 8.748], [-0.0, 1.767, 8.748], [4.592, 4.419, 8.748], [-6.123, 3.535, 7.644], [-3.062, 3.535, 7.644], [-0.0, 3.535, 7.644], [-1.531, 6.186, 7.644], [1.53, 6.186, 7.644], [-1.531, 0.884, 7.644], [3.061, 3.535, 7.644], [-3.063, 5.301, 5.5], [-0.002, 5.301, 5.5], [3.06, 5.301, 5.5], [-4.594, 2.65, 5.5], [-1.532, 2.65, 5.5], [1.529, 2.65, 5.5], [-1.532, 7.952, 5.5], [-2.186, 7.767, 23.836], [0.795, 9.02, 23.949], [3.486, 10.158, 23.833], [0.122, 5.924, 23.831], [3.025, 7.056, 23.845], [-1.833, 10.67, 23.938], [-5.22, 6.795, 23.94], [-3.331, 6.419, 26.509], [-0.485, 7.572, 26.512], [2.394, 8.703, 26.543], [5.216, 9.837, 26.508], [1.909, 5.694, 26.541], [-2.897, 9.431, 26.542], [-0.044, 10.594, 26.564], [-2.233, 7.814, 29.182], [0.61, 8.95, 29.182], [3.452, 10.086, 29.182], [0.172, 5.92, 29.182], [3.015, 7.056, 29.182], [-1.796, 10.844, 29.182], [-5.076, 6.678, 29.182], [-3.327, 6.425, 31.744], [-0.484, 7.561, 31.744], [2.359, 8.698, 31.744], [5.202, 9.834, 31.744], [1.922, 5.667, 31.744], [-2.889, 9.455, 31.744], [-0.046, 10.591, 31.744]]}, "structure_relaxed_by_DFT": {"cell_angstrom": [[6.123, 5.303, 0.0], [-7.654, 2.651, 0.0], [0.0, 0.0, 37.244]], "elements": ["Ti", "Ti", "Ti", "Ti", "Ti", "Ti", "Ti", "C", "C", "C", "C", "C", "C", "C", "Ti", "Ti", "Ti", "Ti", "Ti", "Ti", "Ti", "C", "C", "C", "C", "C", "C", "C", "Ti", "Ti", "Ti", "Ti", "Ti", "Ti", "Ti", "Si", "Si", "Si", "Si", "Si", "Si", "Si", "Ti", "Ti", "Ti", "Ti", "Ti", "Ti", "Ti", "C", "C", "C", "C", "C", "C", "C", "Ti", "Ti", "Ti", "Ti", "Ti", "Ti", "Ti", "C", "C", "C", "C", "C", "C", "C", "Ti", "Ti", "Ti", "Ti", "Ti", "Ti", "Ti", "Si", "Si", "Si", "Si", "Si", "Si", "Si", "Mg", "Mg", "Mg", "Mg", "Mg", "Mg", "Mg", "Mg", "Mg", "Mg", "Mg", "Mg", "Mg", "Mg", "Mg", "Mg", "Mg", "Mg", "Mg", "Mg", "Mg", "Mg", "Mg", "Mg", "Mg", "Mg", "Mg", "Mg"], "positions_angstrom": [[-6.166, 3.525, 21.212], [-3.071, 3.513, 21.224], [0.015, 3.573, 21.212], [-1.534, 6.185, 21.226], [1.547, 6.184, 21.223], [-1.545, 0.9, 21.223], [3.091, 3.503, 21.213], [-4.601, 4.403, 20.175], [-1.531, 4.418, 20.175], [1.547, 4.418, 20.172], [-0.003, 7.069, 20.174], [-3.064, 1.766, 20.157], [-0.01, 1.78, 20.173], [4.593, 4.418, 20.173], [-3.059, 5.296, 18.852], [0.002, 5.307, 18.852], [3.064, 5.301, 18.854], [-4.596, 2.648, 18.855], [-1.532, 2.654, 18.854], [1.531, 2.65, 18.857], [-1.539, 7.953, 18.852], [-6.125, 3.535, 17.592], [-3.063, 3.535, 17.591], [0.0, 3.536, 17.593], [-1.532, 6.186, 17.596], [1.53, 6.185, 17.591], [-1.53, 0.884, 17.591], [3.061, 3.533, 17.592], [-4.594, 4.417, 16.491], [-1.53, 4.42, 16.489], [1.532, 4.418, 16.491], [-0.003, 7.071, 16.489], [-3.062, 1.767, 16.489], [-0.001, 1.769, 16.491], [4.592, 4.417, 16.489], [-3.062, 5.302, 14.447], [0.0, 5.302, 14.447], [3.062, 5.301, 14.447], [-4.594, 2.651, 14.447], [-1.53, 2.653, 14.447], [1.531, 2.651, 14.447], [-0.001, 0.0, 14.447], [-4.592, 4.419, 12.421], [-1.531, 4.419, 12.421], [1.531, 4.419, 12.421], [0.0, 7.07, 12.421], [-3.062, 1.768, 12.421], [0.0, 1.768, 12.421], [4.592, 4.419, 12.421], [-6.123, 3.535, 11.312], [-3.062, 3.535, 11.312], [-0.0, 3.535, 11.312], [-1.531, 6.186, 11.312], [1.531, 6.186, 11.312], [-1.531, 0.884, 11.312], [3.061, 3.535, 11.312], [-3.061, 5.303, 10.032], [0.0, 5.303, 10.032], [3.062, 5.303, 10.032], [-4.592, 2.651, 10.032], [-1.531, 2.651, 10.032], [1.531, 2.651, 10.032], [-7.654, 2.651, 10.032], [-4.592, 4.419, 8.748], [-1.531, 4.419, 8.748], [1.531, 4.419, 8.748], [-0.0, 7.07, 8.748], [-3.062, 1.767, 8.748], [0.0, 1.767, 8.748], [4.592, 4.419, 8.748], [-6.123, 3.535, 7.644], [-3.062, 3.535, 7.644], [-0.0, 3.535, 7.644], [-1.531, 6.186, 7.644], [1.53, 6.186, 7.644], [-1.531, 0.884, 7.644], [3.061, 3.535, 7.644], [-3.063, 5.301, 5.5], [-0.002, 5.301, 5.5], [3.06, 5.301, 5.5], [-4.594, 2.65, 5.5], [-1.532, 2.65, 5.5], [1.529, 2.65, 5.5], [-1.532, 7.952, 5.5], [-2.169, 7.786, 23.827], [0.764, 8.988, 23.953], [3.452, 10.168, 23.824], [0.126, 5.892, 23.824], [3.021, 7.06, 23.805], [-1.856, 10.705, 23.934], [-5.184, 6.793, 23.935], [-3.336, 6.419, 26.495], [-0.482, 7.564, 26.496], [2.404, 8.702, 26.515], [5.211, 9.829, 26.493], [1.898, 5.701, 26.51], [-2.903, 9.414, 26.51], [-0.049, 10.59, 26.535], [-2.228, 7.817, 29.127], [0.614, 8.953, 29.127], [3.457, 10.09, 29.127], [0.177, 5.923, 29.127], [3.02, 7.06, 29.127], [-1.791, 10.847, 29.127], [-5.071, 6.681, 29.127], [-3.322, 6.428, 31.69], [-0.479, 7.565, 31.69], [2.364, 8.701, 31.69], [5.207, 9.837, 31.69], [1.927, 5.671, 31.69], [-2.884, 9.458, 31.69], [-0.042, 10.595, 31.69]]}, "work_of_adhesion_is_capped": "The calculated work to part is larger than the metal's own work of cohesion, so the work of adhesion is the latter. The work to part is the interface's, and a margin of under about 0.1 J/m² doesn't settle which would break first.", "notes_on_the_results": {"known_limit": "The work to part is the strained film's, while the metal's surface energy is the unstrained one. The contact angle, the cap on the work of adhesion and any interface energy therefore mix the two, and may be biased where the strain changes the film's area by over 5%, as it does in this cell. The size of that bias wasn't calculated. "}, "run_times": ["search of a film's placings with PET-MAD (112 atoms): 37 s on 16 vCPUs (AMD EPYC).", "r²SCAN+rVV10 relaxation of a slab, 5 runs (28 to 112 atoms): 26 to 349 s each on 16 vCPUs (AMD EPYC, Intel Xeon)."]}